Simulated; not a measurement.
{"title": "Selective deposition: Ru(tmm)(CO)₃ [tricarbonyl(trimethylenemethane)ruthenium] on a layer of the inhibitor aniline on dried amorphous SiO₂, with strained, exposed Si and 1.4 free OH per nm²", "layer": {"each_molecule_binds_by": "aniline → C₆H₆N* + H*", "molecules_in_the_full_cell": 2, "molecules_per_nm2": 1.4, "note": "The layer is taken as given here, whether or not it would form and last at a process's temperature."}, "notation": "A star marks what is bound to the surface, and an inhibitor's group is written as its formula in square brackets.", "series": [{"series": "Selective deposition: Ru(tmm)(CO)₃ [tricarbonyl(trimethylenemethane)ruthenium] on a layer of aniline on each surface", "what_changes": "the surface"}, {"series": "Selective deposition: each precursor on a layer of aniline on dried amorphous SiO₂, with strained, exposed Si and 1.4 free OH per nm²", "what_changes": "the precursor"}, {"series": "Selective deposition: Ru(tmm)(CO)₃ [tricarbonyl(trimethylenemethane)ruthenium] on a layer of each inhibitor on dried amorphous SiO₂, with strained, exposed Si and 1.4 free OH per nm²", "what_changes": "the inhibitor"}], "method": {"slab": "The slab was cut from a glass that the learned potential PET-MAD-S 1.6 quenched from the melt, and that r²SCAN+rVV10 relaxed to zero stress. Its lower part is held, and the cut bonds there are capped with H or OH. That potential chose which silanols to condense, and annealed the top, and r²SCAN+rVV10 then chose among several forms. Learned potentials proposed the layer's packing. For this record DFT relaxed all but the 34 held atoms of the slab's 123 (Si₂₉C₁₂H₂₂N₂O₅₈), in a periodic cell of 12.05 by 12.04 Å at 91° (1.45 nm²) that is 30 Å high. Those atoms and that height are the full layer's.", "dft": "Plane-wave PAW DFT, with a cutoff of 540 eV (around which the plane waves fade out), the Γ point alone, Gaussian smearing of 0.01 eV and a dipole correction. Each gas is one molecule in a box, at the same cutoff. Structures were converged on r²SCAN+rVV10's own forces, to 0.05 eV/Å, or at worst 0.1, unless a doubt says otherwise, by our optimiser, in which a learned potential only chooses the next point. Each energy is then a single point with a search for lower electronic states, magnetic ones included. The values in HSE06-D3(BJ), optB88-vdW, rev-vdW-DF2 and ωB97M-V are such single points on r²SCAN+rVV10's structures, and not those methods' own minima or saddles.", "search": "The structures were proposed by the potential PET-MAD (PET-MAD-S 1.6, learned from r²SCAN without spin), with D3(BJ) added. For binding, the whole precursor was dropped on the layer from up to 32 starts, and the lowest were briefly annealed with the layer. A reaction's own start counts as bound too, unless the potential's way in to it has a hump that would hinder it. A lower start behind such a hump is noted, or listed as a reaction if it binds by over 1.8 eV. Each search's energies count from the lowest, in DFT, of a few forms of the layer alone, among them any lower one that it had itself made. These reactions were searched, unless a note says otherwise: the sort that is fastest on the clean face and up to two others, at the roomiest places that the layer leaves, and the likeliest of a few sorts of attack on the inhibitor. For each, the precursor was lowered into the layer from up to 32 starts, held with its bonds half made, and annealed. The lowest structures were climbed to saddles, or scanned along those bonds. Where the top was low, the precursor was also drawn back out by stages, to look for a higher point on its way in. DFT then converged the best path's top and its products, but didn't follow the path between them. A saddle has a negative curvature in DFT along the reacting bonds, and may have soft unstable motions besides. Where none was reached, the top is a structure that springs held, without the springs' energy, which can lie above or below the true saddle. Where the way in has a top too, the values are for the one whose free energy at 500 K is estimated to be higher, and each rate takes whichever is higher by its own method and temperature. A second learned potential also annealed some of the best structures, and its structure is used where DFT found that clearly lower. A lower pose or path, or another reaction altogether, may exist.", "states": "All of these are r²SCAN+rVV10's, unless a key names another method. An atom's number is its place in the cell, and a bonded neighbour is any atom within about 1.3 times the sum of the covalent radii, which at a saddle can be a mere contact. Energies count from the surface before the step, with any arriving gas far away. A slab's gap and edges are those of the whole thin slab at its k-points, surface states and underside included, so they aren't the material's own. The dipole is the whole cell's, and is positive where its positive end is on top. The room above a site is the mean distance to the inhibitors' nearest heavy atom from points 1.5, 3 and 4.5 Å above it, each counted up to 6 Å. Positions are those of the precursor and the atoms that hold it, with the vacuum along +z.", "rates": "Rates are by transition-state theory, from each named method's energies on r²SCAN+rVV10's structures, with a value for each temperature. The spread is the range of the methods' logarithms. rev-vdW-DF2 and optB88-vdW are close kin, so their agreement shows little. Gases are ideal, with their translation, rigid rotation, symmetry number and spin. Calculated vibrations are r²SCAN+rVV10's harmonic ones, of the whole molecule and of the surface's light atoms that it engages. A small imaginary one counts as real, and any under 50 cm⁻¹ is raised to that. Estimated vibrations come from a rule of ours, which turns a gas's rigid motions into soft vibrations and is fitted to calculated ones, so their prefactors are only typical ones. On 919 calculated states, most of them outside that fit, it misses the free energy's thermal part by 12% on average (about 13-fold in a rate at 280 °C), and by far more with bulky ligands, so it's shifted to match a like calculated state where there is one. For a bulky precursor that is bonded or reacting on an insulator's layer, that shift instead comes from fits of ours to how tightly its structure is held, made on about 4,000 calculated states. With each face left out in turn, they miss those states' thermal part by 5% on average (about threefold in a rate at 250 °C). They're less sure in the most crowded states, and at a top that is no saddle. Every site is taken to cover 0.2 nm², to match the calculated one, to ignore its neighbours and to trap each molecule that strikes it while it's empty. Desorption follows from that by detailed balance. “At once” marks a constant over kT/h, about 10¹³ s⁻¹, where this theory fails and no spread is given. A reaction's rate is how fast an unreacted site is converted for good, if that were its only reaction. A product can fall back until its by-product leaves, or until a further step uses it up, which is assumed to take a second. Only the time that a site spends unreacted is counted, so a rate can exceed that step's. The rate includes the wait for a molecule, so it can't exceed the collisions, and methods that all reach that limit may still differ on the barrier. Tunnelling, other conformers and a weakly bound molecule's free gliding are left out, so the spread isn't the whole error. These are single steps on an ideal face, and not rates of growth."}, "known_errors": ["This method's transition states missed our check against measurements: r²SCAN+rVV10 put 18 of 19, mostly of small molecules on silicon and metals, lower against the gas than experiments do, and was off by 0.38 eV on average (76% of their mean size, or 3.7 decades in a rate at 250 °C), and rev-vdW-DF2 by 0.30 eV (59%). A second check judged r²SCAN+rVV10's mean errors by pass marks that we fixed beforehand. Its measurements are mostly of small molecules, and its desorptions mostly of weakly bound ones, near 200 K. The 55 free-energy barriers to desorption from metals were 22% off, mostly too high, which passes, but is no better than guessing one value for all (rev-vdW-DF2 was 30% off, mostly too low, and misses). Without Au and Ag r²SCAN+rVV10's error is 32%, which would miss. The 31 on bare oxides and graphite were 18% off, which passes (rev-vdW-DF2 was 29% off, and misses). The 20 prefactors of desorption were 1.5 decades off, mostly too high, which only just passes, but is no better than guessing one value for all. The 16 free-energy barriers to a first reaction on metals were 26% off, mostly too low, which misses (rev-vdW-DF2 was 26% off, mostly too low, and misses). The 14 free-energy barriers to a layer's decomposition on metals were 51% off, mostly too high, which misses, and is no better than guessing one value for all (rev-vdW-DF2 was 50% off, and misses). The worst was four times too high, in a perfect layer that left its fragments no free site, and 3 more layers gave no value. The 10 chances that a precursor reacts at a collision were 4.2 decades off, too high in 8, which misses, and is no better than guessing one value for all (rev-vdW-DF2 was 4.0 decades off, too high in 8, and misses). About half of those references are our estimates from the dose that saturates a face, whereas the calculation is for its best site. The 12 chances that H₂ or CH₄ reacts at a collision with a metal were 1.6 decades off, too high in 12, which passes (rev-vdW-DF2 was 1.0 decades off, too high in 10, and passes). The 43 full layers' densities were 27% off, which misses. On metals the outcome was right for 42 of 43 molecules that react on heating, and 18 of 27 that leave whole, which misses. Another 5 of its slowest cases hadn't ended. No rate was checked for a precursor of Mo, Ru or Hf, on a native oxide, or for any precursor on a layer.", "The layer is one packing in a small periodic cell, on an ideal slab, and a missing molecule repeats in every cell. A real layer has a range of gaps, and boundaries and dirt, and can spread aside to make room. A co-reactant can also change it, as by hydrolysing a silane's remaining ligands. So these numbers don't say whether a real film grows. No barrier in a layer has been checked against a measurement.", "Forty cases on layers were searched again, from another seed and with twice the effort. In r²SCAN+rVV10, 76 bound states moved by 0.06 eV on average (5% of the binding), and three were lower by 0.2 to 0.9 eV. 126 reactions' tops moved by 0.15 eV (13% of their mean distance from the gas's level): 12 were lower by 0.2 to 1.3 eV, and 14 higher by 0.2 to 1.0. So the fastest rate at 250 °C moved over a hundredfold on 17 of 75 faces. Both searches share their potentials and their rules for sites, and can miss the same path.", "Outside the rates, energies are electronic ones, extrapolated to no smearing, with no zero-point, thermal or entropy terms and no spin–orbit coupling. They hold for this slab and coverage, and the slab's size wasn't varied for this case.", "These are calculated steps on ideal slabs, and no forecast of whether or where a film grows, even where the methods agree. A rule that we built on such steps called 22 of 50 published cases of selective deposition rightly (44%), where always saying “no selectivity” gets 25.", "The dried SiO₂ slab isn't in its lowest form. The values here count from the slab as it was prepared, unless they say otherwise."], "doubts": ["This is one patch of 1.5 nm² of one glass, whose sites differ from each other and from other patches'. It has strained small rings, and hollows about 5 Å deep. Its two silanols are a vicinal pair, with no hydrogen bond. One top Si is strongly flattened, and may be unusually reactive."], "on_the_full_layer": {"the_layer_alone": {"room_above_the_roomiest_site_Å": 4.6, "gap_eV": {"r²SCAN+rVV10": 4.04, "HSE06-D3(BJ)": 4.71}, "band_edges_from_the_vacuum_eV": {"r²SCAN+rVV10": {"highest_filled": -5.55, "lowest_empty": -1.51}, "HSE06-D3(BJ)": {"highest_filled": -5.99, "lowest_empty": -1.28}}, "dipole_e_Å": -0.2}, "binding": {"value": {"quantity": "adsorption energy of the whole precursor, which is negative where it binds", "eV": {"r²SCAN+rVV10": -0.67, "HSE06-D3(BJ)": -0.74, "optB88-vdW": -0.86, "rev-vdW-DF2": -0.61, "ωB97M-V": -0.71}, "agreement": "The slab's 5 methods with dispersion agree on the sign, and span 0.25 eV, or 37% of r²SCAN+rVV10's value."}, "held_by": "hydrogen bonding of its O to an inhibitor's H", "shortest_distances_Å": {"its O to an inhibitor's H": 2.19}, "height_of_its_Ru_above_the_undisturbed_layer's_highest_heavy_atom_Å": 1.1, "bader_charge_of_the_bound_molecule_e": 0.0}, "reactions": [{"sort": "addition of the face's O–H to its tmm ligand and its Ru", "equation": "O–H* + Ru(tmm)(CO)₃ → O–Ru(CO)₃(tmm·H)*"}, {"sort": "loss of its CO to the gas", "equation": "Ru(tmm)(CO)₃ → Ru(tmm)(CO)₂* + CO", "outcome": "DFT converged a saddle. On the way in between the inhibitors, the potential found no hump that lay above both its own top of the reaction and a level 1.1 eV under the gas.", "doubts": ["Some of these results are doubtful; see the notes after them."], "values": [{"quantity": "energy of the saddle, from the layer and the gas apart", "eV": {"r²SCAN+rVV10": 1.14, "HSE06-D3(BJ)": 1.17, "optB88-vdW": 0.88, "rev-vdW-DF2": 1.2, "ωB97M-V": 1.03}, "agreement": "The slab's 5 methods with dispersion agree on the sign, and span 0.32 eV, or 28% of r²SCAN+rVV10's value."}, {"quantity": "barrier, from the bound precursor to the saddle", "eV": {"r²SCAN+rVV10": 1.82, "HSE06-D3(BJ)": 1.91, "optB88-vdW": 1.74, "rev-vdW-DF2": 1.82, "ωB97M-V": 1.74}, "agreement": "The slab's 5 methods with dispersion span 0.17 eV, or 9% of r²SCAN+rVV10's value."}, {"quantity": "that top less the same reaction's on the clean face, each from its own reactants apart, in its own cell and at its own best site, which needn't be the same one", "eV": {"r²SCAN+rVV10": 0.0, "HSE06-D3(BJ)": 0.01, "optB88-vdW": -0.1, "rev-vdW-DF2": -0.09, "ωB97M-V": 0.04}, "agreement": "The slab's 5 methods with dispersion disagree on the sign, and span 0.14 eV."}, {"quantity": "reaction energy with all the products on the surface, from the layer and the gas apart", "eV": {"r²SCAN+rVV10": 0.67, "HSE06-D3(BJ)": 0.6, "optB88-vdW": 0.4, "rev-vdW-DF2": 0.76, "ωB97M-V": 0.35}, "agreement": "The slab's 5 methods with dispersion agree on the sign, and span 0.41 eV, or 61% of r²SCAN+rVV10's value."}, {"quantity": "reaction energy with its last product in the gas, from the layer and the gas apart", "eV": {"r²SCAN+rVV10": 0.8, "HSE06-D3(BJ)": 0.74, "optB88-vdW": 0.58, "rev-vdW-DF2": 0.85, "ωB97M-V": 0.53}, "agreement": "The slab's 5 methods with dispersion agree on the sign, and span 0.32 eV, or 40% of r²SCAN+rVV10's value."}], "states": [{"state": "the reaction's top", "energy_eV": 1.14, "lengths_Å": {"Ru124–O93": 2.64, "Ru124–C135": 2.62}, "height_of_its_Ru_above_the_undisturbed_layer's_highest_heavy_atom_Å": 0.8, "bonded_neighbours_Å": {"O93": "H123 1.00, Si74 1.60", "Ru124": "C139 1.87, C137 1.89, C126 2.08, C128 2.14, C127 2.28, C125 2.29", "C135": "O136 1.14"}, "bader_charges_e": {"O93": -1.5, "Ru124": 0.89, "C135": 1.1}, "gap_eV": {"r²SCAN+rVV10": 2.92, "HSE06-D3(BJ)": 3.8}, "dipole_e_Å": -0.25}, {"state": "the products on the surface", "energy_eV": 0.67, "lengths_Å": {"Ru124–O93": 2.28, "Ru124–C135": 5.44}, "height_of_its_Ru_above_the_undisturbed_layer's_highest_heavy_atom_Å": 0.4, "bonded_neighbours_Å": {"O93": "H123 1.02, Si74 1.61, Ru124 2.28", "Ru124": "C139 1.87, C137 1.88, C126 2.07, C128 2.15, C127 2.26, C125 2.27, O93 2.28", "C135": "O136 1.13"}, "bader_charges_e": {"O93": -1.48, "Ru124": 0.91, "C135": 1.22}, "gap_eV": {"r²SCAN+rVV10": 3.71, "HSE06-D3(BJ)": 4.55}, "dipole_e_Å": -0.48}, {"state": "the surface without what leaves", "energy_eV": 0.8, "lengths_Å": {"Ru124–O93": 2.24}, "height_of_its_Ru_above_the_undisturbed_layer's_highest_heavy_atom_Å": 0.3, "bonded_neighbours_Å": {"O93": "H123 1.03, Si74 1.62, Ru124 2.24", "Ru124": "C139 1.87, C137 1.87, C126 2.07, C128 2.16, C125 2.26, C127 2.26, O93 2.24"}, "bader_charges_e": {"O93": -1.48, "Ru124": 0.93}, "gap_eV": {"r²SCAN+rVV10": 3.5, "HSE06-D3(BJ)": 4.38}, "dipole_e_Å": -0.27}], "notes_on_the_results": {"doubts": ["Its saddle wasn't followed down to the reactants and the products."]}}, {"sort": "an attack at a lone pair of the inhibitor's N", "equation": "[C₆H₆N]* + Ru(tmm)(CO)₃ → [C₆H₆N]Ru(tmm)(CO)₂* + CO", "outcome": "DFT converged a saddle. On the way in between the inhibitors, the potential found no hump that lay above both its own top of the reaction and a level 1.1 eV under the gas.", "doubts": ["Some of these results are doubtful; see the notes after them."], "values": [{"quantity": "energy of the saddle, from the layer and the gas apart", "eV": {"r²SCAN+rVV10": 1.21, "HSE06-D3(BJ)": 1.13, "optB88-vdW": 0.94, "rev-vdW-DF2": 1.27, "ωB97M-V": 1.0}, "agreement": "The slab's 5 methods with dispersion agree on the sign, and span 0.33 eV, or 27% of r²SCAN+rVV10's value."}, {"quantity": "barrier, from the bound precursor to the saddle", "eV": {"r²SCAN+rVV10": 1.89, "HSE06-D3(BJ)": 1.87, "optB88-vdW": 1.8, "rev-vdW-DF2": 1.88, "ωB97M-V": 1.71}, "agreement": "The slab's 5 methods with dispersion span 0.18 eV, or 10% of r²SCAN+rVV10's value."}, {"quantity": "reaction energy with all the products on the surface, from the layer and the gas apart", "eV": {"r²SCAN+rVV10": 0.8, "HSE06-D3(BJ)": 0.69, "optB88-vdW": 0.57, "rev-vdW-DF2": 0.91, "ωB97M-V": 0.43}, "agreement": "The slab's 5 methods with dispersion agree on the sign, and span 0.48 eV, or 60% of r²SCAN+rVV10's value."}, {"quantity": "reaction energy with its last product in the gas, from the layer and the gas apart", "eV": {"r²SCAN+rVV10": 1.03, "HSE06-D3(BJ)": 0.91, "optB88-vdW": 0.84, "rev-vdW-DF2": 1.11, "ωB97M-V": 0.65}, "agreement": "The slab's 5 methods with dispersion agree on the sign, and span 0.46 eV, or 45% of r²SCAN+rVV10's value."}], "states": [{"state": "the reaction's top", "energy_eV": 1.21, "lengths_Å": {"Ru124–N96": 2.94, "Ru124–C135": 2.8}, "height_of_its_Ru_above_the_undisturbed_layer's_highest_heavy_atom_Å": 0.5, "bonded_neighbours_Å": {"N96": "H103 1.02, C97 1.41, Si71 1.73", "Ru124": "C139 1.88, C137 1.89, C126 2.06, C128 2.13, C125 2.24, C127 2.30", "C135": "O136 1.13"}, "bader_charges_e": {"N96": -1.6, "Ru124": 0.84, "C135": 1.13}, "gap_eV": {"r²SCAN+rVV10": 2.73, "HSE06-D3(BJ)": 3.58}, "dipole_e_Å": -0.38}, {"state": "the products on the surface", "energy_eV": 0.8, "lengths_Å": {"Ru124–N96": 2.37, "Ru124–C135": 3.8}, "height_of_its_Ru_above_the_undisturbed_layer's_highest_heavy_atom_Å": 0.0, "bonded_neighbours_Å": {"N96": "H103 1.02, C97 1.43, Si71 1.76, Ru124 2.37", "Ru124": "C139 1.88, C137 1.89, C126 2.06, C128 2.16, C125 2.23, C127 2.26, N96 2.37", "C135": "O136 1.13"}, "bader_charges_e": {"N96": -1.54, "Ru124": 0.87, "C135": 1.19}, "gap_eV": {"r²SCAN+rVV10": 3.57, "HSE06-D3(BJ)": 4.55}, "dipole_e_Å": -0.51}, {"state": "the surface without what leaves", "energy_eV": 1.03, "lengths_Å": {"Ru124–N96": 2.37}, "height_of_its_Ru_above_the_undisturbed_layer's_highest_heavy_atom_Å": 0.0, "bonded_neighbours_Å": {"N96": "H103 1.02, C97 1.43, Si71 1.77, Ru124 2.37", "Ru124": "C139 1.88, C137 1.89, C126 2.06, C128 2.16, C125 2.23, C127 2.26, N96 2.37"}, "bader_charges_e": {"N96": -1.52, "Ru124": 0.87}, "gap_eV": {"r²SCAN+rVV10": 3.76, "HSE06-D3(BJ)": 4.67}, "dipole_e_Å": -0.53}], "notes_on_the_results": {"doubts": ["Its saddle wasn't followed down to the reactants and the products."]}}], "rates": {"celsius": [150, 250, 350], "gas_pressure_Pa": 10, "log10_collisions_with_a_site_per_second": [4.2, 4.2, 4.1], "the_whole_molecule": {"vibrations": "estimated", "entropy_of_adsorption_J_per_mol_K_at_250_C_and_1_bar": -184, "desorption": {"log10_prefactor_per_second_at_250_C": 17.6, "arrhenius_activation_energy_eV_at_250_C": {"r²SCAN+rVV10": 0.56, "rev-vdW-DF2": 0.5, "optB88-vdW": 0.75, "HSE06-D3(BJ)": 0.63, "ωB97M-V": 0.59}, "log10_rate_constant_per_second": {"r²SCAN+rVV10": [10.8, 12.2, 13.0], "rev-vdW-DF2": [11.6, 12.7, "at once"], "optB88-vdW": [8.6, 10.4, 11.5], "HSE06-D3(BJ)": [10.0, 11.5, 12.5], "ωB97M-V": [10.5, 11.8, 12.7], "spread": [3.0, 2.3, null]}}, "log10_share_of_sites_taken_if_it_did_not_react": {"r²SCAN+rVV10": [-6.6, -8.0, -8.9], "rev-vdW-DF2": [-7.4, -8.6, -9.4], "optB88-vdW": [-4.4, -6.2, -7.4], "HSE06-D3(BJ)": [-5.8, -7.3, -8.3], "ωB97M-V": [-6.2, -7.7, -8.6], "spread": [3.0, 2.4, 2.0]}}, "reactions": [{"equation": "O–H* + Ru(tmm)(CO)₃ → O–Ru(CO)₃(tmm·H)*"}, {"equation": "Ru(tmm)(CO)₃ → Ru(tmm)(CO)₂* + CO", "vibrations": "estimated", "over_its_transition_state_from_the_bound_molecule": {"log10_prefactor_per_second_at_250_C": 13.3, "log10_rate_constant_per_second": {"r²SCAN+rVV10": [-8.0, -3.9, -1.2], "rev-vdW-DF2": [-8.0, -3.9, -1.1], "optB88-vdW": [-7.0, -3.2, -0.5], "HSE06-D3(BJ)": [-9.1, -4.8, -1.9], "ωB97M-V": [-7.1, -3.2, -0.5], "spread": [2.1, 1.6, 1.4]}}, "log10_rate_per_site_per_second_if_it_were_the_only_reaction": {"r²SCAN+rVV10": [-14.6, -11.9, -10.0], "rev-vdW-DF2": [-15.3, -12.5, -10.5], "optB88-vdW": [-11.4, -9.3, -7.9], "HSE06-D3(BJ)": [-14.9, -12.1, -10.2], "ωB97M-V": [-13.3, -10.8, -9.1], "spread": [3.9, 3.2, 2.6]}}, {"equation": "[C₆H₆N]* + Ru(tmm)(CO)₃ → [C₆H₆N]Ru(tmm)(CO)₂* + CO, where the inhibitor's group is in square brackets", "vibrations": "estimated", "over_its_transition_state_from_the_bound_molecule": {"log10_prefactor_per_second_at_250_C": 13.0, "log10_rate_constant_per_second": {"r²SCAN+rVV10": [-9.1, -4.9, -2.0], "rev-vdW-DF2": [-9.1, -4.9, -2.0], "optB88-vdW": [-8.1, -4.1, -1.4], "HSE06-D3(BJ)": [-9.0, -4.8, -1.9], "ωB97M-V": [-7.0, -3.2, -0.6], "spread": [2.1, 1.7, 1.4]}}, "log10_rate_per_site_per_second_if_it_were_the_only_reaction": {"r²SCAN+rVV10": [-15.8, -12.9, -10.9], "rev-vdW-DF2": [-16.4, -13.4, -11.4], "optB88-vdW": [-12.5, -10.3, -8.7], "HSE06-D3(BJ)": [-14.8, -12.1, -10.2], "ωB97M-V": [-13.3, -10.9, -9.2], "spread": [3.9, 3.1, 2.7]}}]}}, "on_the_layer_with_one_molecule_missing": {"the_layer_alone": {"room_above_the_roomiest_site_Å": 6.0, "gap_eV": {"r²SCAN+rVV10": 3.67, "HSE06-D3(BJ)": 4.34}, "band_edges_from_the_vacuum_eV": {"r²SCAN+rVV10": {"highest_filled": -5.59, "lowest_empty": -1.91}, "HSE06-D3(BJ)": {"highest_filled": -6.03, "lowest_empty": -1.69}}, "dipole_e_Å": -0.37}, "binding": {"value": {"quantity": "adsorption energy of the whole precursor, which is negative where it binds", "eV": {"r²SCAN+rVV10": -0.67, "HSE06-D3(BJ)": -0.73, "optB88-vdW": -0.84, "rev-vdW-DF2": -0.57, "ωB97M-V": -0.71}, "agreement": "The slab's 5 methods with dispersion agree on the sign, and span 0.27 eV, or 40% of r²SCAN+rVV10's value."}, "held_by": "hydrogen bonding of its O to the face's H", "shortest_distances_Å": {"its O to the face's H": 2.18}, "height_of_its_Ru_above_the_undisturbed_layer's_highest_heavy_atom_Å": 0.9, "bader_charge_of_the_bound_molecule_e": 0.01}, "reactions": [{"sort": "addition of the face's O–H to its tmm ligand and its Ru", "equation": "O–H* + Ru(tmm)(CO)₃ → O–Ru(CO)₃(tmm·H)*"}, {"sort": "loss of its CO to the gas", "equation": "Ru(tmm)(CO)₃ → Ru(tmm)(CO)₂* + CO", "outcome": "DFT converged a saddle. On the way in between the inhibitors, the potential found no hump that lay above both its own top of the reaction and a level 1.1 eV under the gas.", "doubts": ["Some of these results are doubtful; see the notes after them."], "values": [{"quantity": "energy of the saddle, from the layer and the gas apart", "eV": {"r²SCAN+rVV10": 1.14, "HSE06-D3(BJ)": 1.16, "optB88-vdW": 0.91, "rev-vdW-DF2": 1.21, "ωB97M-V": 1.08}, "agreement": "The slab's 5 methods with dispersion agree on the sign, and span 0.30 eV, or 26% of r²SCAN+rVV10's value."}, {"quantity": "barrier, from the bound precursor to the saddle", "eV": {"r²SCAN+rVV10": 1.81, "HSE06-D3(BJ)": 1.89, "optB88-vdW": 1.75, "rev-vdW-DF2": 1.77, "ωB97M-V": 1.79}, "agreement": "The slab's 5 methods with dispersion span 0.14 eV, or 8% of r²SCAN+rVV10's value."}, {"quantity": "that top less the same reaction's on the clean face, each from its own reactants apart, in its own cell and at its own best site, which needn't be the same one", "eV": {"r²SCAN+rVV10": 0.0, "HSE06-D3(BJ)": 0.01, "optB88-vdW": -0.07, "rev-vdW-DF2": -0.08, "ωB97M-V": 0.09}, "agreement": "The slab's 5 methods with dispersion disagree on the sign, and span 0.17 eV."}, {"quantity": "reaction energy with all the products on the surface, from the layer and the gas apart", "eV": {"r²SCAN+rVV10": 0.46, "HSE06-D3(BJ)": 0.34, "optB88-vdW": 0.23, "rev-vdW-DF2": 0.55, "ωB97M-V": 0.2}, "agreement": "The slab's 5 methods with dispersion agree on the sign, and span 0.35 eV, or 76% of r²SCAN+rVV10's value."}, {"quantity": "reaction energy with its last product in the gas, from the layer and the gas apart", "eV": {"r²SCAN+rVV10": 0.63, "HSE06-D3(BJ)": 0.54, "optB88-vdW": 0.46, "rev-vdW-DF2": 0.7, "ωB97M-V": 0.38}, "agreement": "The slab's 5 methods with dispersion agree on the sign, and span 0.32 eV, or 51% of r²SCAN+rVV10's value."}], "states": [{"state": "the reaction's top", "energy_eV": 1.14, "lengths_Å": {"Ru110–O78": 2.58, "Ru110–C123": 2.6}, "height_of_its_Ru_above_the_undisturbed_layer's_highest_heavy_atom_Å": 0.4, "bonded_neighbours_Å": {"O78": "Si74 1.63, Si71 1.70", "Ru110": "C121 1.88, C125 1.90, C112 2.09, C113 2.15, C111 2.27, C114 2.31, Si71 2.93", "C123": "O124 1.13"}, "bader_charges_e": {"O78": -1.67, "Ru110": 0.83, "C123": 1.12}, "gap_eV": {"r²SCAN+rVV10": 2.14, "HSE06-D3(BJ)": 2.97}, "dipole_e_Å": 0.15}, {"state": "the products on the surface", "energy_eV": 0.46, "lengths_Å": {"Ru110–O78": 2.19, "Ru110–C123": 5.84}, "height_of_its_Ru_above_the_undisturbed_layer's_highest_heavy_atom_Å": 0.1, "bonded_neighbours_Å": {"O78": "Si74 1.64, Si71 1.77, Ru110 2.19", "Ru110": "C125 1.89, C121 1.89, C112 2.09, C113 2.18, C114 2.26, C111 2.27, O78 2.19, Si71 2.58", "C123": "O124 1.13"}, "bader_charges_e": {"O78": -1.61, "Ru110": 0.75, "C123": 1.21}, "gap_eV": {"r²SCAN+rVV10": 2.55, "HSE06-D3(BJ)": 3.41}, "dipole_e_Å": 0.13}, {"state": "the surface without what leaves", "energy_eV": 0.63, "lengths_Å": {"Ru110–O78": 2.19}, "height_of_its_Ru_above_the_undisturbed_layer's_highest_heavy_atom_Å": 0.0, "bonded_neighbours_Å": {"O78": "Si74 1.64, Si71 1.77, Ru110 2.19", "Ru110": "C125 1.89, C121 1.89, C112 2.09, C113 2.18, C114 2.26, C111 2.27, O78 2.19, Si71 2.58"}, "bader_charges_e": {"O78": -1.61, "Ru110": 0.75}, "gap_eV": {"r²SCAN+rVV10": 2.58, "HSE06-D3(BJ)": 3.44}, "dipole_e_Å": 0.13}], "notes_on_the_results": {"doubts": ["Its saddle wasn't followed down to the reactants and the products."]}}, {"sort": "an attack at a lone pair of the inhibitor's N", "equation": "[C₆H₆N]* + Ru(tmm)(CO)₃ → [C₆H₆N]Ru(tmm)(CO)₂* + CO"}], "rates": {"celsius": [150, 250, 350], "gas_pressure_Pa": 10, "log10_collisions_with_a_site_per_second": [4.2, 4.2, 4.1], "the_whole_molecule": {"vibrations": "estimated", "entropy_of_adsorption_J_per_mol_K_at_250_C_and_1_bar": -184, "desorption": {"log10_prefactor_per_second_at_250_C": 17.6, "arrhenius_activation_energy_eV_at_250_C": {"r²SCAN+rVV10": 0.55, "optB88-vdW": 0.73, "HSE06-D3(BJ)": 0.62, "ωB97M-V": 0.6}, "log10_rate_constant_per_second": {"r²SCAN+rVV10": [10.9, 12.2, 13.1], "rev-vdW-DF2": [12.1, "at once", "at once"], "optB88-vdW": [8.9, 10.6, 11.7], "HSE06-D3(BJ)": [10.2, 11.6, 12.5], "ωB97M-V": [10.4, 11.8, 12.7], "spread": [3.2, null, null]}}, "log10_share_of_sites_taken_if_it_did_not_react": {"r²SCAN+rVV10": [-6.7, -8.1, -8.9], "rev-vdW-DF2": [-7.9, -9.0, -9.7], "optB88-vdW": [-4.7, -6.4, -7.5], "HSE06-D3(BJ)": [-6.0, -7.4, -8.4], "ωB97M-V": [-6.2, -7.6, -8.5], "spread": [3.2, 2.6, 2.2]}}, "reactions": [{"equation": "O–H* + Ru(tmm)(CO)₃ → O–Ru(CO)₃(tmm·H)*"}, {"equation": "Ru(tmm)(CO)₃ → Ru(tmm)(CO)₂* + CO", "vibrations": "estimated", "over_its_transition_state_from_the_bound_molecule": {"log10_prefactor_per_second_at_250_C": 13.0, "log10_rate_constant_per_second": {"r²SCAN+rVV10": [-8.3, -4.3, -1.5], "rev-vdW-DF2": [-7.9, -3.9, -1.2], "optB88-vdW": [-7.6, -3.7, -1.0], "HSE06-D3(BJ)": [-9.3, -5.1, -2.2], "ωB97M-V": [-8.2, -4.1, -1.4], "spread": [1.7, 1.4, 1.2]}}, "log10_rate_per_site_per_second_if_it_were_the_only_reaction": {"r²SCAN+rVV10": [-15.0, -12.3, -10.4], "rev-vdW-DF2": [-15.8, -12.9, -10.9], "optB88-vdW": [-12.3, -10.1, -8.5], "HSE06-D3(BJ)": [-15.3, -12.5, -10.6], "ωB97M-V": [-14.3, -11.7, -9.9], "spread": [3.5, 2.8, 2.4]}}, {"equation": "[C₆H₆N]* + Ru(tmm)(CO)₃ → [C₆H₆N]Ru(tmm)(CO)₂* + CO, where the inhibitor's group is in square brackets", "vibrations": "estimated", "over_its_transition_state_from_the_bound_molecule": {"log10_prefactor_per_second_at_250_C": 13.4, "log10_rate_constant_per_second": {"r²SCAN+rVV10": [-11.3, -6.6, -3.4], "rev-vdW-DF2": [-11.0, -6.4, -3.2], "optB88-vdW": [-10.9, -6.3, -3.1], "HSE06-D3(BJ)": [-11.7, -6.9, -3.7], "ωB97M-V": [-9.2, -4.9, -2.0], "spread": [2.5, 2.0, 1.7]}}, "log10_rate_per_site_per_second_if_it_were_the_only_reaction": {"r²SCAN+rVV10": [-18.0, -14.6, -12.3], "rev-vdW-DF2": [-18.9, -15.4, -12.9], "optB88-vdW": [-15.6, -12.7, -10.7], "HSE06-D3(BJ)": [-17.7, -14.4, -12.1], "ωB97M-V": [-15.4, -12.5, -10.5], "spread": [3.5, 2.9, 2.4]}}]}}, "run_times": ["annealing of the layer with the learned potential PET-MAD and D3(BJ), 2 runs (109 to 123 atoms): 240 to 829 s each on 16 vCPUs (AMD EPYC, Intel Xeon).", "search for the precursor's poses on the layer with the learned potential PET-MAD and D3(BJ), 2 runs (126 to 140 atoms): 655 to 1,152 s each on 16 vCPUs (AMD EPYC).", "search for the precursor's reaction in the layer with the learned potential PET-MAD and D3(BJ), 6 runs (126 to 140 atoms): 1,978 to 3,188 s each on 16 vCPUs (AMD EPYC).", "r²SCAN+rVV10 relaxation of a molecule in the DFT code, with the learned potential PET-MAD choosing the steps, 2 runs (2 to 17 atoms): 14 to 42 s each on 8 vCPUs (AMD EPYC).", "r²SCAN+rVV10 single point of a molecule in the DFT code, with a search for lower electronic states, 2 runs (2 to 17 atoms): 18 to 45 s each on 8 vCPUs (AMD EPYC).", "r²SCAN+rVV10 relaxation, with the learned potential PET-MAD choosing the steps, 24 runs (109 to 140 atoms): 19 to 174 s each on 16 vCPUs (AMD EPYC, Intel Xeon).", "anneals by molecular dynamics, and relaxations with a learned potential, and not DFT, 10 runs (126 to 140 atoms): 115 to 167 s each on one shared H100.", "r²SCAN+rVV10 single point, with a search for lower electronic states, 20 runs (109 to 140 atoms): 89 to 361 s each on 16 vCPUs (AMD EPYC, Intel Xeon).", "r²SCAN+rVV10 search for a saddle in the DFT code, with the learned potential PET-MAD choosing the steps, 11 runs (126 to 140 atoms): 233 to 777 s each on 16 vCPUs (AMD EPYC, Intel Xeon).", "rev-vdW-DF2 single point, with a search for lower electronic states, 2 runs (109 to 123 atoms): 114 to 117 s each on 16 vCPUs (Intel Xeon).", "optB88-vdW single point, with a search for lower electronic states, 2 runs (109 to 123 atoms): 114 to 146 s each on 16 vCPUs (Intel Xeon).", "HSE06-D3(BJ) single point, with a search for lower electronic states, 2 runs (109 to 123 atoms): 195 to 609 s each on 16 vCPUs (AMD EPYC, Intel Xeon).", "ωB97M-V single point, with a search for lower electronic states, 2 runs (109 to 123 atoms): 1,036 to 1,648 s each on 16 vCPUs (Intel Xeon).", "rev-vdW-DF2 single point of a molecule in the DFT code, with a search for lower electronic states, 2 runs (2 to 17 atoms): 12 to 36 s each on 8 vCPUs (AMD EPYC).", "optB88-vdW single point of a molecule in the DFT code, with a search for lower electronic states, 2 runs (2 to 17 atoms): 10 to 38 s each on 8 vCPUs (AMD EPYC).", "HSE06-D3(BJ) single point of a molecule in the DFT code, with a search for lower electronic states (17 atoms): 16 s on one H200.", "ωB97M-V single point of a molecule in the DFT code, with a search for lower electronic states (17 atoms): 24 s on one H200.", "HSE06-D3(BJ) single point of a molecule in the DFT code, with a search for lower electronic states (2 atoms): 11 s on 8 vCPUs (AMD EPYC).", "ωB97M-V single point of a molecule in the DFT code, with a search for lower electronic states (2 atoms): 28 s on 8 vCPUs (AMD EPYC).", "rev-vdW-DF2 single points on 9 structures in the DFT code, with a search for lower electronic states, 2 runs (126 to 140 atoms): 306 to 1,195 s each on 16 vCPUs (AMD EPYC, Intel Xeon).", "optB88-vdW single points on 9 structures in the DFT code, with a search for lower electronic states, 2 runs (126 to 140 atoms): 392 to 1,432 s each on 16 vCPUs (AMD EPYC, Intel Xeon).", "HSE06-D3(BJ) single points on 9 structures in the DFT code, with a search for lower electronic states, 2 runs (126 to 140 atoms): 5,078 to 5,709 s each on 16 vCPUs (Intel Xeon).", "a run of the DFT code that needed more memory (140 atoms): 5,730 s on 16 vCPUs (Intel Xeon).", "ωB97M-V single points on 9 structures in the DFT code, with a search for lower electronic states (140 atoms): 4,075 s on 32 vCPUs (AMD EPYC).", "r²SCAN+rVV10 force constants by finite differences in the DFT code, 6 runs (109 to 140 atoms): 126 to 2,646 s each on 16 vCPUs (AMD EPYC, Intel Xeon).", "r²SCAN+rVV10 force constants by finite differences in the DFT code (17 atoms): 810 s on 8 vCPUs (AMD EPYC).", "ωB97M-V single points on 9 structures in the DFT code, with a search for lower electronic states (126 atoms): 7,261 s on 16 vCPUs (AMD EPYC)."]}